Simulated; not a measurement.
{"formula": "AlV3O9", "space_group": "C2/c", "property": "surface energy and band edges", "of": {"face": "(0 0 1)", "termination": "half a plane of AlO, with O at 0.74 Å beneath it as cut"}, "method": {"name": "r²SCAN on a slab, with HSE06 for the band edges that are marked so", "program": "dft", "known_error": "In our tests on ten faces, ionisation energies were on average 0.4 eV off in HSE06 and 0.8 in r²SCAN, and up to 1.1 and 1.7 too low (MgO), and seven faces' affinities 0.3 and 0.4 eV off on average, and up to 0.9 and 1.2; the surface energy is untested."}, "notes": ["The band edges are the crystal's own, and leave out the face's states in the gap.", "The cut leaves half of one plane on each side, and a face that ends in a whole plane can have very different values.", "The cut breaks 6.3 Al–O (1.88 to 1.92 Å) and 2.1 V–O (1.75 Å) bonds per nm², for the two new faces together.", "The slab is bare and stoichiometric. A learned potential (PET-OMat) chose its cut and starting positions, from which r²SCAN relaxed it, with its middle held. A reconstruction may have been missed.", "The remaining notes are on the crystal's structure and ground state.", "In our tests on thirteen oxides of pentavalent V, the gap in r²SCAN was from 13% narrower than the measured one to 30% wider, and more often wider."], "caution": "Some of these results are doubtful; see the notes after them.", "values": {"surface_energy_J_per_m2": 0.62, "ionisation_energy_eV": 8.28, "electron_affinity_eV": 5.54, "ionisation_energy_hse06_eV": 9.06, "electron_affinity_hse06_eV": 5.16, "gap_at_face_eV": 2.35, "filled_surface_states_above_valence_top_eV": 0.39, "tensile_surface_stress_averaged_over_directions_N_per_m": 0.4, "outer_atoms_move_out_from_slab_middle_A": {"O": -0.18, "Al": -0.74}}, "structure": {"cell": {"a": 13.834, "b": 6.854, "c": 9.838, "beta": 125.85}, "sites": [["Al", "4c", 0.25, 0.25, 0], ["V", "4e", 0, 0.4858, 0.25], ["V", "8f", 0.1248, 0.1031, 0.1823], ["O", "4a", 0, 0, 0], ["O", "8f", 0.0734, 0.3337, 0.1939], ["O", "8f", 0.1033, 0.3762, 0.9076], ["O", "8f", 0.1693, 0.0355, 0.8476], ["O", "8f", 0.2333, 0.1294, 0.1586]], "relaxed_in": "r²SCAN", "starting_structure": "a calculated one from the Alexandria database", "slab": {"atoms": 156, "thickness_A": 23.9, "surface_cell": {"a": 7.72, "b": 12.39, "gamma": 97.6}}}, "ground_state": {"method": "r²SCAN", "program": "dft", "energy_above_hull_meV_per_atom": 7, "magnetic_order": "none"}, "notes_on_the_results": {"notes": ["Relaxing moves O atoms by up to 2.8 Å, so the values are of a face that has rearranged, and may no longer end as it was cut."]}, "run_times": {"this_property": ["The learned potential PET-OMat, first guess at the structure, which DFT may not use (26 atoms): 9 s on 4 vCPUs (Intel Xeon).", "The learned potential PET-OMat, screening and relaxations of candidate slabs, 5 runs: from 3.9 min (at most 128 atoms, 1 face) to 15 min (at most 128 atoms, 13 faces) on 16 vCPUs, summing to 40 min.", "r²SCAN single point, 13 runs: from 15 s (52 atoms, 24 k-points) to 7.9 min (130 atoms, 35 k-points, cell with vacuum) on 16 vCPUs, summing to 17 min.", "r²SCAN single point, 4 runs: from 15 s (26 atoms, 30 k-points) to 37 s (52 atoms, 4 k-points, cell with vacuum) on 4 vCPUs (AMD EPYC), summing to 91 s.", "r²SCAN relaxation in a fixed cell, 6 runs (6 k-points, cell with vacuum): from 29 s (52 atoms, 8 steps) to 2.5 min (130 atoms, 8 steps) on 16 vCPUs (AMD EPYC), summing to 7.9 min.", "r²SCAN single point with band energies, 3 runs (cell with vacuum): from 53 s (78 atoms, 9 k-points, bands at 14 k-points) to 2.5 min (156 atoms, 6 k-points, bands at 17 k-points) on 16 vCPUs (AMD EPYC), summing to 5.6 min.", "r²SCAN single point with band energies, 2 runs (26 atoms, bands at 1 k-point): 12 s (3×3×3 k-mesh) and 13 s (30 k-points) on 4 vCPUs (AMD EPYC).", "HSE06 single point with band energies (26 atoms, 30 k-points, bands at 2 k-points): 99 s on 16 vCPUs (Intel Xeon).", "HSE06 single point, 3 runs (cell with vacuum): from 60 s (52 atoms, 4 k-points) to 2.5 min (104 atoms, 2 k-points) on 16 vCPUs, summing to 5.8 min.", "Together these used 21 vCPU-hours.", "These runs were for 4 cuts of its faces together."]}}